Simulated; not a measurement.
{"material": "amorphous La₀.₉Ca₀.₁O₁.₄₅ on Si", "family": "amorphous insulators on silicon, germanium and other cubic channels", "design": {"channel": "Si", "host": "La", "guest": "Ca", "share": 0.1, "nitrogen": 0}, "what": "one cell of amorphous La₀.₉Ca₀.₁O₁.₄₅", "formula": "Ca4La34O55", "method": "Quenched from the melt with the learned potential PET-MAD, which also gave the vibrations, and relaxed with its cell in r²SCAN (our DFT code). The gap with vibrations is from one snapshot, so its difference from the gap at rest is noisy. A gap is at Γ. It passes over one filled level for every 20 anions, and up to as many empty ones that are spread over fewer than ten atoms. The optical permittivity is from r²SCAN in VASP.", "check_against_measurements": {"summary": "This method failed its check, against internal photoemission from one group on 12 channels and photoemission from seven groups on silicon. Between channels, a change in the insulator's conduction edge over the channel's valence edge was 0.68 eV off (root mean square), where 0.5 was allowed and predicting no change gives 0.70. A change of insulator was 0.69 eV off for electrons, against 0.64, and 0.87 for holes, against 0.92. Without silica, both were about twice as far off as predicting no change. Against internal photoemission, the conduction edges of insulators other than silica lay 0.5 eV too low on silicon, on average, and 0.5 eV too high on germanium. Barriers for holes were 0.7 eV too high on average, and Al₂O₃'s and HfO₂'s on silicon 0.9 to 2.3 eV too high. Nine of the alloy channels weren't compared, SiGe among them. The channel's gap, which the barrier for electrons subtracts, is unchecked, as are the density, the permittivity and the bonds.", "properties": {}}, "caveats": ["By our own rule, a cell is partly crystallised if its cations' strongest Bragg peak is over half a perfect crystal's. Glassy ones have 0.15 to 0.4 of it, and some lie between.", "The hybrid's gaps of these glasses can miss those of real films by about 2 eV either way. Silica's is 9.9 eV against a measured 8.9 (Afanas'ev and Stesmans, 2000)."], "quench_ps": 13.8, "partly_crystallised": false, "density_g_cm3": 5.719, "optical_permittivity_zz": 4.042, "gap_ev": {"r2scan": 3.448, "hse06": 4.418, "dielectric_dependent_pbe0": 5.13, "dielectric_dependent_pbe0_with_vibrations": 4.939}, "cations": {"Ca": {"anions_around": 4.75, "median_bond_angstrom": 2.341}, "La": {"anions_around": 6.059, "median_bond_angstrom": 2.433}}, "largest_force_left_ev_angstrom": 0.039, "structure_from_learned_potential": {"lattice_angstrom": [[11.874, 0.0, 0.0], [0.0, 11.874, 0.0], [0.0, 0.0, 11.874]], "sites_fractional": [["O", 0.4827, 0.2439, 0.871], ["Ca", 0.3495, 0.3651, 0.9488], ["La", 0.6788, 0.4565, 0.5336], ["O", 0.3021, 0.9887, 0.2567], ["O", 0.8262, 0.8506, 0.6459], ["La", 0.6175, 0.2155, 0.0069], ["O", 0.0002, 0.8041, 0.436], ["O", 0.7236, 0.6022, 0.6759], ["La", 0.9456, 0.3594, 0.3845], ["La", 0.4105, 0.6416, 0.073], ["La", 0.5642, 0.8229, 0.9001], ["La", 0.4094, 0.0322, 0.4161], ["La", 0.4057, 0.3678, 0.2445], ["O", 0.9865, 0.3335, 0.5777], ["O", 0.2288, 0.2785, 0.8489], ["La", 0.8714, 0.2129, 0.6801], ["La", 0.8909, 0.6832, 0.7376], ["La", 0.9053, 0.1031, 0.1916], ["O", 0.995, 0.0005, 0.89], ["O", 0.9715, 0.0693, 0.5878], ["O", 0.5497, 0.4143, 0.6858], ["O", 0.2284, 0.9708, 0.4948], ["O", 0.5, 0.7862, 0.7167], ["La", 0.1108, 0.8793, 0.0302], ["O", 0.2474, 0.0199, 0.9868], ["La", 0.1162, 0.3998, 0.7392], ["La", 0.416, 0.0163, 0.0978], ["La", 0.8712, 0.6997, 0.0334], ["O", 0.7941, 0.5043, 0.3782], ["O", 0.478, 0.8479, 0.4659], ["La", 0.8707, 0.9416, 0.4773], ["O", 0.0442, 0.5284, 0.3524], ["La", 0.1886, 0.6783, 0.8283], ["La", 0.0632, 0.9396, 0.716], ["O", 0.302, 0.4777, 0.1076], ["La", 0.4424, 0.5874, 0.7055], ["O", 0.3526, 0.2206, 0.1128], ["O", 0.2376, 0.6904, 0.3193], ["La", 0.6894, 0.4743, 0.2054], ["O", 0.7447, 0.8002, 0.3995], ["O", 0.3114, 0.6661, 0.582], ["O", 0.7791, 0.0353, 0.3285], ["O", 0.7476, 0.7873, 0.8918], ["La", 0.1046, 0.1603, 0.9285], ["La", 0.6404, 0.7749, 0.5726], ["O", 0.9439, 0.523, 0.1217], ["O", 0.5878, 0.0095, 0.9731], ["O", 0.228, 0.7117, 0.0272], ["O", 0.4269, 0.1489, 0.6121], ["O", 0.7253, 0.2555, 0.5522], ["La", 0.6735, 0.8818, 0.2262], ["O", 0.0685, 0.5924, 0.6856], ["La", 0.1323, 0.5792, 0.1743], ["La", 0.6592, 0.2002, 0.3443], ["O", 0.8123, 0.1659, 0.0323], ["O", 0.8204, 0.9216, 0.1036], ["O", 0.0145, 0.7602, 0.8835], ["O", 0.7296, 0.1558, 0.8049], ["O", 0.7036, 0.4025, 0.0088], ["O", 0.0479, 0.189, 0.3574], ["O", 0.2263, 0.8506, 0.7596], ["Ca", 0.5837, 0.22, 0.7068], ["La", 0.4255, 0.6572, 0.3835], ["O", 0.5512, 0.359, 0.41], ["O", 0.8124, 0.2863, 0.2599], ["La", 0.8903, 0.6716, 0.3277], ["Ca", 0.3383, 0.1339, 0.7868], ["La", 0.1924, 0.1614, 0.2189], ["O", 0.1591, 0.1019, 0.7223], ["La", 0.1716, 0.5604, 0.4964], ["O", 0.2933, 0.5118, 0.8129], ["O", 0.5458, 0.6067, 0.5247], ["O", 0.075, 0.9959, 0.1877], ["La", 0.3971, 0.3345, 0.531], ["O", 0.8526, 0.5512, 0.887], ["O", 0.9768, 0.2968, 0.8404], ["La", 0.1448, 0.1657, 0.5299], ["O", 0.5817, 0.3026, 0.1854], ["O", 0.2142, 0.3659, 0.5781], ["O", 0.0451, 0.2433, 0.1], ["La", 0.1533, 0.8666, 0.3307], ["O", 0.5198, 0.6179, 0.9078], ["Ca", 0.3432, 0.8491, 0.613], ["O", 0.496, 0.8195, 0.0972], ["O", 0.5442, 0.0447, 0.2626], ["La", 0.7963, 0.9999, 0.9198], ["O", 0.5072, 0.5533, 0.2242], ["O", 0.7474, 0.6776, 0.1817], ["La", 0.671, 0.5063, 0.8489], ["O", 0.026, 0.7473, 0.175], ["O", 0.3324, 0.4825, 0.4052], ["La", 0.9018, 0.3643, 0.0144], ["O", 0.3143, 0.2151, 0.3842]]}, "structure_after_r2scan": {"lattice_angstrom": [[12.393, 0.279, -0.047], [0.279, 11.674, -0.132], [-0.047, -0.132, 11.574]], "sites_fractional": [["O", 0.4709, 0.2261, 0.882], ["Ca", 0.3369, 0.3542, 0.965], ["La", 0.6663, 0.4544, 0.5251], ["O", 0.2991, 0.9883, 0.2577], ["O", 0.7937, 0.8722, 0.6587], ["La", 0.6375, 0.2156, 0.9933], ["O", 0.9897, 0.8193, 0.4643], ["O", 0.7407, 0.6067, 0.6492], ["La", 0.9247, 0.3527, 0.3827], ["La", 0.4009, 0.6349, 0.0529], ["La", 0.582, 0.8222, 0.911], ["La", 0.3994, 0.0283, 0.4227], ["La", 0.4117, 0.3671, 0.2514], ["O", 0.986, 0.323, 0.5839], ["O", 0.2063, 0.2991, 0.8527], ["La", 0.8594, 0.2103, 0.6752], ["La", 0.895, 0.6974, 0.7267], ["La", 0.913, 0.0934, 0.1748], ["O", 0.9958, 0.9991, 0.8566], ["O", 0.9672, 0.0707, 0.5858], ["O", 0.5829, 0.4134, 0.7054], ["O", 0.216, 0.9555, 0.511], ["O", 0.504, 0.7872, 0.7293], ["La", 0.1414, 0.8866, 0.0006], ["O", 0.2611, 0.0389, 0.9734], ["La", 0.0723, 0.407, 0.7413], ["La", 0.4236, 0.0263, 0.1022], ["La", 0.8975, 0.7049, 0.0342], ["O", 0.7796, 0.5063, 0.3668], ["O", 0.4625, 0.8422, 0.478], ["La", 0.8496, 0.9513, 0.4847], ["O", 0.0332, 0.5229, 0.3654], ["La", 0.1897, 0.6632, 0.8177], ["La", 0.0827, 0.9335, 0.6795], ["O", 0.3005, 0.4778, 0.1248], ["La", 0.4581, 0.5847, 0.7288], ["O", 0.3466, 0.2235, 0.1291], ["O", 0.2275, 0.6957, 0.3409], ["La", 0.6814, 0.4942, 0.1889], ["O", 0.7388, 0.809, 0.4011], ["O", 0.3011, 0.6573, 0.632], ["O", 0.7823, 0.0322, 0.3073], ["O", 0.7587, 0.7469, 0.8854], ["La", 0.0964, 0.1568, 0.9124], ["La", 0.6333, 0.7752, 0.5718], ["O", 0.9653, 0.5255, 0.1136], ["O", 0.6119, 0.0083, 0.0125], ["O", 0.2175, 0.707, 0.0347], ["O", 0.4179, 0.1434, 0.6194], ["O", 0.7661, 0.2677, 0.5018], ["La", 0.6858, 0.8896, 0.2086], ["O", 0.0651, 0.602, 0.6728], ["La", 0.1349, 0.5784, 0.1847], ["La", 0.6641, 0.202, 0.3277], ["O", 0.8246, 0.1536, 0.008], ["O", 0.8349, 0.9108, 0.0827], ["O", 0.0175, 0.7595, 0.8785], ["O", 0.7143, 0.1431, 0.7893], ["O", 0.7178, 0.4097, 0.9996], ["O", 0.0404, 0.1813, 0.3518], ["O", 0.2256, 0.848, 0.7891], ["Ca", 0.5632, 0.2182, 0.7165], ["La", 0.4163, 0.661, 0.3842], ["O", 0.5368, 0.3281, 0.4281], ["O", 0.8181, 0.2864, 0.2303], ["La", 0.8881, 0.6712, 0.3379], ["Ca", 0.3269, 0.1305, 0.7956], ["La", 0.1883, 0.1613, 0.2156], ["O", 0.1623, 0.1018, 0.715], ["La", 0.17, 0.5658, 0.5002], ["O", 0.3378, 0.5391, 0.8717], ["O", 0.5354, 0.6052, 0.5286], ["O", 0.0839, 0.9924, 0.1645], ["La", 0.3765, 0.3309, 0.5409], ["O", 0.8923, 0.5334, 0.8588], ["O", 0.9607, 0.2837, 0.8328], ["La", 0.1336, 0.1796, 0.5298], ["O", 0.5832, 0.3097, 0.1734], ["O", 0.2016, 0.38, 0.5917], ["O", 0.045, 0.2383, 0.0944], ["La", 0.1365, 0.8716, 0.3338], ["O", 0.5482, 0.6253, 0.9159], ["Ca", 0.3447, 0.8423, 0.6351], ["O", 0.4737, 0.8226, 0.0741], ["O", 0.5403, 0.0442, 0.2807], ["La", 0.8128, 0.9852, 0.8931], ["O", 0.504, 0.5615, 0.2251], ["O", 0.7578, 0.6844, 0.1741], ["La", 0.7073, 0.5303, 0.843], ["O", 0.0189, 0.7452, 0.2074], ["O", 0.334, 0.4841, 0.4136], ["La", 0.9057, 0.363, 0.0214], ["O", 0.2946, 0.2163, 0.3987]]}, "run_times": ["r²SCAN and HSE06 on the channel's crystal in our DFT code (8 atoms): 26 s on 16 vCPUs (Intel Xeon).", "melt, quench and vibrations of the glass with PET-MAD, 6 runs (93 atoms): 1,670 to 1,795 s each on 4 vCPUs (AMD EPYC).", "r²SCAN relaxation of the glass in our DFT code, 6 runs (93 atoms): 299 to 1,258 s each on 16 vCPUs (AMD EPYC, Intel Xeon).", "levels of the glass in our DFT code, once with HSE06 and twice with dielectric-dependent PBE0, 6 runs (93 atoms): 325 to 815 s each on 16 vCPUs (AMD EPYC, Intel Xeon).", "melt and quench of the insulator on the channel with PET-MAD, 10 runs (202 atoms): 505 to 1,480 s each on 16 vCPUs (AMD EPYC, Intel Xeon).", "r²SCAN relaxation of the stack in our DFT code, 10 runs (202 atoms): 169 to 538 s each on 16 vCPUs (AMD EPYC, Intel Xeon)."]}